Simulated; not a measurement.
{"series": "Ions by the loss of I from CClIX2, in the gas", "what_changes": "the ligand X", "about": "These values are gathered from the members' own records, and the series may have further members that aren't given here. A pair of members is compared in the methods that have both. The methods disagree on it if two put it in opposite orders, each by more than any stated margin, and it's otherwise too close to tell if one is within that margin. Signs are counted likewise. A percentage is null where the mean size is within the margin. Agreement between methods doesn't show that they're right.", "quantities": [{"quantity": "the threshold at 0 K of dissociative attachment, with the electron on what is lost, in eV", "methods_and_checks": ["A threshold is the least energy that an electron has to bring for the parts at rest, with no barrier or resonance calculated, and a negative one means that the step gives out energy. Single points in PySCF, in a triple-zeta basis with diffuse functions (quadruple zeta for CCSD(T)), on ωB97X-D3(BJ) structures, with a shared spin–orbit shift and, unless the value is vertical, zero-point energy. A member may never have been made. Each ion has the lowest form that any start reached. Other isomers weren't searched for, and may lie lower. Thresholds of attachment aren't checked against measurements."], "members": [{"member": "e⁻ + CH2ClI → CH2Cl + I⁻ (X = H)", "ωB97M-V": -0.9, "PBE0-D3(BJ)": -0.91, "r²SCAN-D4": -1.07, "B2GP-PLYP-D3(BJ)": -0.88, "CCSD(T)": -0.88}, {"member": "e⁻ + CF2ClI → CF2Cl + I⁻ (X = F)", "ωB97M-V": -0.88, "PBE0-D3(BJ)": -0.97, "r²SCAN-D4": -1.06, "B2GP-PLYP-D3(BJ)": -0.92, "CCSD(T)": -0.89}, {"member": "e⁻ + CClBr2I → CClBr2 + I⁻ (X = Br)", "ωB97M-V": -1.34, "PBE0-D3(BJ)": -1.42, "r²SCAN-D4": -1.57, "B2GP-PLYP-D3(BJ)": -1.25, "CCSD(T)": -1.3}], "agreement": {"margin": 0.05, "all methods": {"on_each_member's_sign": {"agree": 3, "disagree": 0}, "on_each_pair's_order": {"agree": 2, "disagree": 0, "too_close_to_tell": 1}}, "PBE0-D3(BJ) against ωB97M-V": {"on_each_member's_sign": {"agree": 3, "disagree": 0}, "on_each_pair's_order": {"agree": 2, "disagree": 0, "too_close_to_tell": 1}, "mean_difference": -0.06, "mean_absolute_difference_as_percent_of_the_mean_size": 5.8, "mean_absolute_difference_in_changes_between_members_as_percent_of_their_mean_size": 17.4}, "r²SCAN-D4 against ωB97M-V": {"on_each_member's_sign": {"agree": 3, "disagree": 0}, "on_each_pair's_order": {"agree": 2, "disagree": 0, "too_close_to_tell": 1}, "mean_difference": -0.193, "mean_absolute_difference_as_percent_of_the_mean_size": 18.6, "mean_absolute_difference_in_changes_between_members_as_percent_of_their_mean_size": 13.0}, "B2GP-PLYP-D3(BJ) against ωB97M-V": {"on_each_member's_sign": {"agree": 3, "disagree": 0}, "on_each_pair's_order": {"agree": 2, "disagree": 0, "too_close_to_tell": 1}, "mean_difference": 0.0233, "mean_absolute_difference_as_percent_of_the_mean_size": 4.8, "mean_absolute_difference_in_changes_between_members_as_percent_of_their_mean_size": 28.3}, "CCSD(T) against ωB97M-V": {"on_each_member's_sign": {"agree": 3, "disagree": 0}, "on_each_pair's_order": {"agree": 2, "disagree": 0, "too_close_to_tell": 1}, "mean_difference": 0.0167, "mean_absolute_difference_as_percent_of_the_mean_size": 2.2, "mean_absolute_difference_in_changes_between_members_as_percent_of_their_mean_size": 10.9}}}, {"quantity": "the threshold at 0 K of dissociative ionisation, in eV", "methods_and_checks": ["A threshold is the least energy that an electron has to bring for the parts at rest, with no barrier or resonance calculated, and a negative one means that the step gives out energy. Single points in PySCF, in a triple-zeta basis with diffuse functions (quadruple zeta for CCSD(T)), on ωB97X-D3(BJ) structures, with a shared spin–orbit shift and, unless the value is vertical, zero-point energy. A member may never have been made. Each ion has the lowest form that any start reached. Other isomers weren't searched for, and may lie lower. The check that follows covers only the members that are marked as within it. On 16 measured thresholds of dissociative ionisation (of halomethanes, three hydrides and three carbonyls), ωB97M-V is off by a mean of 0.25 eV (2.1%), which passes the limit of 3% that was set beforehand, as do its trends."], "members": [{"member": "e⁻ + CH2ClI → CH2Cl⁺ + I + 2 e⁻ (X = H)", "note": "It's within the check.", "ωB97M-V": 10.69, "PBE0-D3(BJ)": 10.92, "r²SCAN-D4": 10.87, "B2GP-PLYP-D3(BJ)": 10.75, "CCSD(T)": 10.76}, {"member": "e⁻ + CF2ClI → CF2Cl⁺ + I + 2 e⁻ (X = F)", "note": "It's within the check.", "ωB97M-V": 10.42, "PBE0-D3(BJ)": 10.54, "r²SCAN-D4": 10.51, "B2GP-PLYP-D3(BJ)": 10.5, "CCSD(T)": 10.56}, {"member": "e⁻ + CClBr2I → CClBr2⁺ + I + 2 e⁻ (X = Br)", "note": "It's within the check.", "ωB97M-V": 9.43, "PBE0-D3(BJ)": 9.45, "r²SCAN-D4": 9.3, "B2GP-PLYP-D3(BJ)": 9.48, "CCSD(T)": 9.54}], "agreement": {"margin": 0.05, "all methods": {"on_each_member's_sign": {"agree": 3, "disagree": 0}, "on_each_pair's_order": {"agree": 3, "disagree": 0}}, "PBE0-D3(BJ) against ωB97M-V": {"on_each_member's_sign": {"agree": 3, "disagree": 0}, "on_each_pair's_order": {"agree": 3, "disagree": 0}, "mean_difference": 0.123, "mean_absolute_difference_as_percent_of_the_mean_size": 1.2, "mean_absolute_difference_in_changes_between_members_as_percent_of_their_mean_size": 16.7}, "r²SCAN-D4 against ωB97M-V": {"on_each_member's_sign": {"agree": 3, "disagree": 0}, "on_each_pair's_order": {"agree": 3, "disagree": 0}, "mean_difference": 0.0467, "mean_absolute_difference_as_percent_of_the_mean_size": 1.3, "mean_absolute_difference_in_changes_between_members_as_percent_of_their_mean_size": 24.6}, "B2GP-PLYP-D3(BJ) against ωB97M-V": {"on_each_member's_sign": {"agree": 3, "disagree": 0}, "on_each_pair's_order": {"agree": 3, "disagree": 0}, "mean_difference": 0.0633, "mean_absolute_difference_as_percent_of_the_mean_size": 0.6, "mean_absolute_difference_in_changes_between_members_as_percent_of_their_mean_size": 2.4}, "CCSD(T) against ωB97M-V": {"on_each_member's_sign": {"agree": 3, "disagree": 0}, "on_each_pair's_order": {"agree": 3, "disagree": 0}, "mean_difference": 0.107, "mean_absolute_difference_as_percent_of_the_mean_size": 1.0, "mean_absolute_difference_in_changes_between_members_as_percent_of_their_mean_size": 5.6}}}, {"quantity": "the threshold at 0 K of dissociative attachment, with the electron on what remains, in eV", "methods_and_checks": ["A threshold is the least energy that an electron has to bring for the parts at rest, with no barrier or resonance calculated, and a negative one means that the step gives out energy. Single points in PySCF, in a triple-zeta basis with diffuse functions (quadruple zeta for CCSD(T)), on ωB97X-D3(BJ) structures, with a shared spin–orbit shift and, unless the value is vertical, zero-point energy. A member may never have been made. Each ion has the lowest form that any start reached. Other isomers weren't searched for, and may lie lower. Thresholds of attachment aren't checked against measurements."], "members": [{"member": "e⁻ + CH2ClI → CH2Cl⁻ + I (X = H)", "ωB97M-V": 1.36, "PBE0-D3(BJ)": 1.59, "r²SCAN-D4": 1.48, "B2GP-PLYP-D3(BJ)": 1.48, "CCSD(T)": 1.4}, {"member": "e⁻ + CF2ClI → CF2Cl⁻ + I (X = F)", "ωB97M-V": -0.04, "PBE0-D3(BJ)": 0.2, "r²SCAN-D4": 0.07, "B2GP-PLYP-D3(BJ)": 0.05, "CCSD(T)": 0.01}, {"member": "e⁻ + CClBr2I → CClBr2⁻ + I (X = Br)", "ωB97M-V": -0.61, "PBE0-D3(BJ)": -0.51, "r²SCAN-D4": -0.73, "B2GP-PLYP-D3(BJ)": -0.5, "CCSD(T)": -0.65}], "agreement": {"margin": 0.05, "all methods": {"on_each_member's_sign": {"agree": 2, "disagree": 0, "too_close_to_tell": 1}, "on_each_pair's_order": {"agree": 3, "disagree": 0}}, "PBE0-D3(BJ) against ωB97M-V": {"on_each_member's_sign": {"agree": 2, "disagree": 0, "too_close_to_tell": 1}, "on_each_pair's_order": {"agree": 3, "disagree": 0}, "mean_difference": 0.19, "mean_absolute_difference_as_percent_of_the_mean_size": 28.4, "mean_absolute_difference_in_changes_between_members_as_percent_of_their_mean_size": 7.1}, "r²SCAN-D4 against ωB97M-V": {"on_each_member's_sign": {"agree": 2, "disagree": 0, "too_close_to_tell": 1}, "on_each_pair's_order": {"agree": 3, "disagree": 0}, "mean_difference": 0.0367, "mean_absolute_difference_as_percent_of_the_mean_size": 17.4, "mean_absolute_difference_in_changes_between_members_as_percent_of_their_mean_size": 12.2}, "B2GP-PLYP-D3(BJ) against ωB97M-V": {"on_each_member's_sign": {"agree": 2, "disagree": 0, "too_close_to_tell": 1}, "on_each_pair's_order": {"agree": 3, "disagree": 0}, "mean_difference": 0.107, "mean_absolute_difference_as_percent_of_the_mean_size": 15.9, "mean_absolute_difference_in_changes_between_members_as_percent_of_their_mean_size": 1.5}, "CCSD(T) against ωB97M-V": {"on_each_member's_sign": {"agree": 2, "disagree": 0, "too_close_to_tell": 1}, "on_each_pair's_order": {"agree": 3, "disagree": 0}, "mean_difference": 0.0167, "mean_absolute_difference_as_percent_of_the_mean_size": 6.5, "mean_absolute_difference_in_changes_between_members_as_percent_of_their_mean_size": 4.6}}}]}